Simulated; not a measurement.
{"formula": "C15H12ClNO5", "space_group": "P-1", "property": "refractive index and optical absorption", "method": {"name": "r²SCAN+rVV10 by independent particles, moved to HSE06's gap, without excitons, local fields, phonons or spin–orbit coupling", "program": "dft", "known_error": "In our tests on three crystals of molecules or rare-gas atoms the refractive index was 6 to 9% too high, partly because their relaxed cells are denser than the measured ones."}, "notes": ["Local fields, which are strong in a molecule or a molecular ion, would lower the index most along its bonds, and can halve the birefringence, though they hardly changed a carbonate's.", "The onsets rest on HSE06's gap, which is too narrow in such crystals, and leave out excitons, which lower a real edge and so take back much of that error, or reverse it. In our two tests, that gap lay 0.3 and 0.4 eV above the measured edge of absorption.", "Coordinates of k are in the reciprocal axes of the conventional cell.", "The remaining notes are on the crystal's structure and ground state.", "In a crystal of molecules, the gap in r²SCAN+rVV10 was typically 35 to 45% narrower than by G₀W₀ in our tests."], "values": {"refractive_index_at_long_wavelengths": 1.8, "electronic_permittivity": 3.25, "refractive_index_at_589_nm": 1.87, "refractive_index_at_589_nm_by_polarisation": {"at 40° from c": 1.52, "at 35° from a": 1.99, "at 50° from c": 2.05}, "birefringence_at_long_wavelengths": 0.462, "birefringence_at_589_nm": 0.538, "abbe_number": 15, "onset_of_direct_absorption_at_1_per_μm_eV": 3.35, "onset_above_band_gap_eV": 0.0, "onset_of_direct_absorption_at_10_per_μm_eV": 3.88, "direct_absorption_at_589_nm_per_μm": 0, "efficiency_of_an_ideal_solar_cell_0.5_μm_thick_by_direct_absorption_percent": 2.0}, "structure": {"cell": {"a": 5.744, "b": 10.329, "c": 11.813, "alpha": 83.31, "beta": 78.29, "gamma": 81.42}, "sites": [["C", "2i", 0.0184, 0.3629, 0.2506], ["C", "2i", 0.0323, 0.5742, 0.3429], ["C", "2i", 0.0531, 0.9977, 0.1818], ["C", "2i", 0.0639, 0.2239, 0.8992], ["C", "2i", 0.0609, 0.7697, 0.4312], ["C", "2i", 0.1524, 0.4706, 0.2663], ["C", "2i", 0.1595, 0.8194, 0.0551], ["C", "2i", 0.1676, 0.0465, 0.7782], ["C", "2i", 0.1782, 0.2276, 0.5132], ["C", "2i", 0.1649, 0.6713, 0.3597], ["C", "2i", 0.2078, 0.422, 0.6017], ["C", "2i", 0.212, 0.9306, 0.0974], ["C", "2i", 0.2293, 0.1554, 0.8172], ["C", "2i", 0.3118, 0.3231, 0.5299], ["C", "2i", 0.3472, 0.7613, 0.9604], ["H", "2i", 0.0423, 0.6901, 0.6657], ["H", "2i", 0.0998, 0.0813, 0.2152], ["H", "2i", 0.1415, 0.5971, 0.7848], ["H", "2i", 0.1347, 0.2957, 0.1927], ["H", "2i", 0.1648, 0.8444, 0.4438], ["H", "2i", 0.2613, 0.1509, 0.4572], ["H", "2i", 0.3139, 0.4953, 0.6152], ["H", "2i", 0.3502, 0.6669, 0.3155], ["H", "2i", 0.3838, 0.9645, 0.0636], ["H", "2i", 0.4028, 0.1871, 0.7833], ["H", "2i", 0.498, 0.3191, 0.4869], ["H", "2i", 0.4795, 0.604, 0.8866], ["O", "2i", 0.2823, 0.8861, 0.6502], ["O", "2i", 0.3514, 0.6348, 0.9536], ["O", "2i", 0.3628, 0.4748, 0.2176], ["O", "2i", 0.4592, 0.9852, 0.3393], ["O", "2i", 0.4848, 0.8295, 0.8967], ["N", "2i", 0.3431, 0.9773, 0.6901], ["Cl", "2i", 0.1528, 0.3607, 0.9403]], "relaxed_in": "r²SCAN+rVV10", "starting_structure": "a measured one from the Crystallography Open Database"}, "ground_state": {"method": "r²SCAN+rVV10", "program": "dft", "energy_above_hull_meV_per_atom": 336, "magnetic_order": "none"}, "notes_on_the_results": {"notes": ["Every transition is moved up by 0.78 eV, which makes the least direct gap 3.35 eV, as in HSE06. That is also its band gap.", "The transition across r²SCAN+rVV10's least direct gap, at a point near k = (0.49, 0.38, −0.01), is weak: its Kane energy 2|p|²/m is 0.23 eV, as a mean over polarisations. That is summed over the 2 transitions within about 0.03 eV of the lowest. The first transition at that point whose mean Kane energy is 1 eV or more lies 1.44 eV higher.", "Some polarisation reaches 1 per μm at 3.35 eV, and at 3.57 eV all of them do, a spread of 0.22 eV. The first polarisation lies at 38° from a and the last at 46° from a, 84° apart.", "Up to 10 eV, the mean ε₂, smoothed by 0.1 eV, has 6 peaks, of which the lowest in energy and the most prominent are 0.96 at 3.9 eV, 3.2 at 4.9 eV, 3.8 at 6.4 eV and 1.6 at 7.1 eV."]}, "run_times": {"this_property": ["HSE06 single point with band energies (68 atoms, 16 k-points, bands at 6 k-points): 39 s on 32 vCPUs (Intel Xeon).", "r²SCAN+rVV10 single point with independent-particle optics (68 atoms, 32 k-points, 278 bands, k·p interpolation between the k-points): 48 s on 16 vCPUs (AMD EPYC).", "r²SCAN+rVV10 single point with independent-particle optics (68 atoms, 32 k-points, 1 k-point for the optics, 95 empty bands): 82 s on 16 vCPUs (Intel Xeon).", "Together these used 55 vCPU-minutes."]}}